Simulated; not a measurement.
{"formula": "CuCd2GaS4", "space_group": "Cm", "property": "effective masses", "method": {"name": "r²SCAN without spin–orbit coupling or phonons, as the bare bands' conductivity masses, averaged over each edge's carriers at 300 K", "program": "The DFT code and BoltzTraP2 26.3.1"}, "notes": ["A carrier's mass is the harmonic mean over directions.", "The distance to the next band is the least at one k-point, among the states within 0.1 eV of the edge.", "The remaining notes are on the crystal's structure and ground state.", "r²SCAN puts Cu's and Ag's filled d levels too high, so such a compound's gap is typically 0.6 to 1.1 eV too narrow, and can close."], "caution": "Some of these results are doubtful; see the notes after them.", "structure": {"cell": {"a": 14.671, "b": 3.923, "c": 6.804, "beta": 116.66}, "sites": [["Cu", "2a", 0, 0, 0], ["Cd", "2a", 0.2404, 0, 0.8885], ["Cd", "2a", 0.744, 0, 0.4193], ["Ga", "2a", 0.4957, 0, 0.4688], ["S", "2a", 0.045, 0, 0.6993], ["S", "2a", 0.3212, 0, 0.3088], ["S", "2a", 0.5526, 0, 0.2066], ["S", "2a", 0.8247, 0, 0.8229]], "relaxed_in": "r²SCAN", "starting_structure": "a calculated one from the Alexandria database"}, "values": {"electron_mass_mₑ": 0.16, "electron_masses_by_direction_mₑ": {"along b": 0.13, "at 5° from c": 0.17, "at 5° from the normal to the bc plane": 0.21}, "electron_density_of_states_mass_mₑ": 0.15, "effective_density_of_conduction_states_at_300_K_per_cm3": 1.4e+18, "conduction_bottom_at": "Γ", "distance_to_the_next_conduction_band_eV": 1.34, "hole_mass_mₑ": 0.96, "hole_masses_by_direction_mₑ": {"along b": 0.36, "along c": 2.9, "normal to the bc plane": 28}, "hole_density_of_states_mass_mₑ": 2.3, "effective_density_of_valence_states_at_300_K_per_cm3": 8.6e+19, "valence_top_at": "Γ", "distance_to_the_next_valence_band_eV": 0.06}, "ground_state": {"method": "r²SCAN", "program": "dft", "energy_above_hull_meV_per_atom": 74, "magnetic_order": "none"}, "notes_on_the_results": {"notes": ["The gap of these bands, 0.28 eV, is well under HSE06's with spin–orbit coupling, 1.13, so a light band's mass is probably too light."], "on_the_method": {"known_error": "These bands' gap is far from HSE06's, which our tests don't cover, and a light band's mass can then be off by a factor of two or more."}}, "run_times": {"this_property": ["r²SCAN single point with band energies (8 atoms, 135 k-points, bands at 85 k-points): 16 s on 4 vCPUs (AMD EPYC).", "r²SCAN single point with band energies, 4 runs (8 atoms, 135 k-points): from 10 s (bands at 320 k-points) to 14 s (bands at 259 k-points) on 16 vCPUs (AMD EPYC), summing to 48 s.", "BoltzTraP2, band interpolation and Boltzmann transport (8 atoms, 4 bands, 531 irreducible k-points): 5 s on 4 vCPUs (Intel Xeon).", "Together these used 14 vCPU-minutes."]}}